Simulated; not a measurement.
{"formula": "Zr3Ru2IrGa3", "space_group": "P-62m", "property": "Mössbauer parameters", "of": {"nucleus": "193Ir"}, "method": {"name": "r²SCAN", "program": "dft", "known_error": "These runs use's own PAW data, which differ from the ground state's."}, "notes": ["Spin–orbit coupling is left out, which can move the gradients at and beside Ir. In our tests it moved some heavy elements' by next to nothing, and Bi's in Bi₂Se₃ by over half."], "structure": {"cell": {"a": 7.203, "c": 3.396}, "sites": [["Zr", "3f", 0.3989, 0, 0], ["Ru", "2d", "1/3", "2/3", 0.5], ["Ir", "1a", 0, 0, 0], ["Ga", "3g", 0.7316, 0, 0.5]], "relaxed_in": "r²SCAN", "starting_structure": "a calculated one from the Open Quantum Materials Database"}, "values": {"sites": {"Ir": {"isomer_shift_mm_per_s": 0.64, "quadrupole_splitting_mm_per_s": 5.45, "Vzz_1e21_V_per_m2": 35.3, "asymmetry": 0, "Vzz_axis": "along c"}}}, "ground_state": {"method": "r²SCAN", "program": "dft", "energy_above_hull_meV_per_atom": 64, "magnetic_order": "none"}, "notes_on_the_results": {"notes": ["The parameters are for atoms at rest. Velocities are for the γ ray of 73 keV. The splitting has the sign of eQVzz, for the ground level's tabulated quadrupole moment Q of +751 mb (Stone, IAEA, INDC(NDS)-0833, 2021).", "By Löwdin's projections in the DFT code, Ir's d orbitals hold 8.06 electrons, and dxy + dx²−y² − (dxz + dyz)/2 − dz² is +0.05, with z along the axis of Vzz. These counts move charge from anions to cations, so they compare only between sites with like neighbours, and to about 0.03 electron. A positive imbalance makes Vzz more positive, but uneven p orbitals, which aren't counted, often outweigh it.", "The isomer shift is against Ir metal, from the density at the nucleus by a straight line that is fitted to the measured shifts of 7 sites. So few sites make the known error itself unsure, and five of them are complex ions, which we calculated in salts of our own choice."]}, "run_times": {"this_property": ["r²SCAN single point with electric field gradients (9 atoms, 3,456 k-points): 1.9 min on 4 vCPUs (Intel Xeon).", "r²SCAN single point with electric field gradients on a coarser k-mesh as a check (9 atoms, 1,539 k-points): 83 s on 4 vCPUs (Intel Xeon).", "r²SCAN single point (9 atoms, 735 k-points): 29 s on 4 vCPUs (AMD EPYC).", "Together these used 15 vCPU-minutes."]}}